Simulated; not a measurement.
{"formula": "V2AlC", "space_group": "P6_3/mmc", "property": "cell", "units": {"volume": "Å³ per atom", "a": "Å", "c": "Å"}, "notes": ["A calculated cell leaves out zero-point and thermal expansion, unless its method names them.", "The starting structure is a calculated one from the Materials Project, with 8 atoms in the primitive cell.", "A method without structure_from relaxed the crystal itself. Its time sums all of its runs on this crystal, with any search of magnetic orders. A method with structure_from starts from that ground state, whose runs its time leaves out, and so does one with relaxed_again_from, which then relaxes the crystal by its own method. Runs on elements and free atoms, which many crystals share, are mostly left out too. Machines differ, so like runs' times can differ severalfold. K-points are counted before symmetry."], "calculated": {"the local density approximation": [{"method": "LDA", "program": "our DFT code", "values": {"volume": 11.4, "a": 2.857, "c": 12.895}, "vCPU_hours": 0.12, "longest_run": "Our DFT code, LDA single point (16 atoms, 216 k-points, spin-polarised, light settings): 14 s on 4 vCPUs (Intel Xeon)"}], "GGAs": [{"method": "AM05", "program": "VASP 6.6.1", "values": {"volume": 11.66, "a": 2.875, "c": 13.04}}, {"method": "BLYP", "program": "our DFT code", "values": {"volume": 12.42, "a": 2.951, "c": 13.175}, "vCPU_hours": 0.14, "longest_run": "Our DFT code, BLYP single point (16 atoms, 216 k-points, spin-polarised, light settings): 18 s on 4 vCPUs (Intel Xeon)"}, {"method": "PBE", "program": "our DFT code", "values": {"volume": 12.0, "a": 2.906, "c": 13.132}, "vCPU_hours": 0.13, "longest_run": "Our DFT code, PBE single point (16 atoms, 216 k-points, spin-polarised, light settings): 15 s on 4 vCPUs (Intel Xeon)"}, {"method": "PBEsol", "program": "our DFT code", "values": {"volume": 11.68, "a": 2.878, "c": 13.022}, "vCPU_hours": 0.13, "longest_run": "Our DFT code, PBEsol single point (16 atoms, 216 k-points, spin-polarised, light settings): 14 s on 4 vCPUs (Intel Xeon)"}, {"method": "revPBE", "program": "our DFT code", "values": {"volume": 12.17, "a": 2.919, "c": 13.201}, "vCPU_hours": 0.14, "longest_run": "Our DFT code, revPBE single point (16 atoms, 216 k-points, spin-polarised, light settings): 16 s on 4 vCPUs (Intel Xeon)"}, {"method": "RPBE", "program": "our DFT code", "values": {"volume": 12.24, "a": 2.924, "c": 13.225}, "vCPU_hours": 0.14, "longest_run": "Our DFT code, RPBE single point (16 atoms, 216 k-points, spin-polarised, light settings): 17 s on 4 vCPUs (Intel Xeon)"}, {"method": "PBEsol, at 300 K with vibrations, on the crystal relaxed again in that", "program": "Our DFT code; the learned potential PET-OMAD; the learned potential PET-MAD; the learned potential PET-OMat", "relaxed_again_from": "r²SCAN", "calculation": "quasi-harmonic phonons", "notes": ["Learned potentials only chose its wavevectors and screened its stability."], "values": {"volume": 11.79}, "details": {"volume": "and 11.68 without them"}, "vCPU_hours": 2.2, "longest_run": "Our DFT code, PBEsol single point (32 atoms, 72 k-points): 43 s on 16 vCPUs (AMD EPYC)"}], "GGAs with dispersion forces": [{"method": "BEEF-vdW", "program": "VASP 6.6.1", "values": {"volume": 11.99, "a": 2.902, "c": 13.144}}, {"method": "optB86b-vdW", "program": "VASP 6.6.1", "values": {"volume": 11.85, "a": 2.893, "c": 13.076}}, {"method": "optB88-vdW", "program": "VASP 6.6.1", "values": {"volume": 11.98, "a": 2.908, "c": 13.088}}, {"method": "PBE+D3", "program": "our DFT code", "values": {"volume": 11.56, "a": 2.868, "c": 12.984}, "vCPU_hours": 0.13, "longest_run": "Our DFT code, PBE+D3 single point (16 atoms, 216 k-points, spin-polarised, light settings): 16 s on 4 vCPUs (Intel Xeon)"}, {"method": "rev-vdW-DF2", "program": "VASP 6.6.1", "values": {"volume": 11.86, "a": 2.895, "c": 13.073}}, {"method": "revPBE+D3", "program": "our DFT code", "values": {"volume": 11.34, "a": 2.848, "c": 12.92}, "vCPU_hours": 0.15, "longest_run": "Our DFT code, revPBE+D3 relaxation (8 atoms, 1,156 k-points, 5 steps): 17 s on 4 vCPUs (Intel Xeon)"}, {"method": "rVV10", "program": "VASP 6.6.1", "values": {"volume": 12.09, "a": 2.913, "c": 13.165}}, {"method": "vdW-DF-cx", "program": "VASP 6.6.1", "values": {"volume": 11.76, "a": 2.884, "c": 13.062}}, {"method": "vdW-DF2", "program": "VASP 6.6.1", "values": {"volume": 12.52, "a": 2.955, "c": 13.246}}, {"method": "vdW-DF3-opt2", "program": "VASP 6.6.1", "values": {"volume": 11.82, "a": 2.891, "c": 13.058}}], "meta-GGAs": [{"method": "LAK", "program": "VASP 6.6.1", "values": {"volume": 12.02, "a": 2.898, "c": 13.219}}, {"method": "MS2", "program": "VASP 6.6.1", "values": {"volume": 11.77, "a": 2.885, "c": 13.063}}, {"method": "OFR2", "program": "VASP 6.6.1", "values": {"volume": 11.76, "a": 2.882, "c": 13.073}}, {"method": "revTPSS", "program": "VASP 6.6.1", "values": {"volume": 11.76, "a": 2.882, "c": 13.078}}, {"method": "r²SCAN", "program": "our DFT code", "values": {"volume": 11.82, "a": 2.885, "c": 13.116}, "vCPU_hours": 0.17, "longest_run": "Our DFT code, r²SCAN relaxation (8 atoms, 507 k-points, 6 steps): 20 s on 4 vCPUs (Intel Xeon Platinum 8259CL)"}, {"method": "r²SCAN", "program": "VASP 6.6.1", "values": {"volume": 11.82, "a": 2.885, "c": 13.113}}, {"method": "r²SCAN+D3", "program": "our DFT code", "values": {"volume": 11.63, "a": 2.869, "c": 13.048}, "vCPU_hours": 0.2, "longest_run": "Our DFT code, r²SCAN+D3 relaxation (8 atoms, 507 k-points, 6 steps): 14 s on 4 vCPUs (Intel Xeon)"}, {"method": "r²SCAN+D4", "program": "our DFT code", "values": {"volume": 11.73, "a": 2.878, "c": 13.08}, "vCPU_hours": 0.25, "longest_run": "Our DFT code, r²SCAN+D4 relaxation (8 atoms, 507 k-points, 6 steps): 12 s on 4 vCPUs (Intel Xeon)"}, {"method": "r²SCAN+rVV10", "program": "our DFT code", "values": {"volume": 11.76, "a": 2.88, "c": 13.097}, "vCPU_hours": 0.27, "longest_run": "Our DFT code, r²SCAN+rVV10 single point (8 atoms, 432 k-points, spin-polarised, light settings): 13 s on 4 vCPUs (Intel Xeon)"}, {"method": "r²SCAN-L", "program": "VASP 6.6.1", "caution": "Some of these results are doubtful; see the notes after them.", "values": {"volume": 11.84, "a": 2.889, "c": 13.105}, "notes_on_the_results": {"notes": ["No lower state came from starting with parallel or opposed spins. But a rougher run with a net moment of 1 μB held in the primitive cell lay 23 meV per atom lower, so a state with moments probably lies lower."]}}, {"method": "SCAN", "program": "VASP 6.6.1", "values": {"volume": 11.74, "a": 2.882, "c": 13.05}}, {"method": "r²SCAN, at 300 K with vibrations", "program": "Our DFT code; the learned potential PET-OMAD; the learned potential PET-MAD; the learned potential PET-OMat", "structure_from": "r²SCAN", "calculation": "quasi-harmonic phonons", "notes": ["Learned potentials only chose its wavevectors and screened its stability."], "values": {"volume": 11.94}, "details": {"volume": "and 11.82 without them"}, "vCPU_hours": 4.8, "longest_run": "Our DFT code, r²SCAN single point (32 atoms, 72 k-points): 2.6 min on 16 vCPUs (Intel Xeon)"}], "hybrid functionals": [{"method": "B3LYP", "program": "our DFT code", "values": {"volume": 11.95, "a": 2.914, "c": 12.999}, "vCPU_hours": 1.4, "longest_run": "Our DFT code, B3LYP single point (8 atoms, 162 k-points, spin-polarised): 1.7 min on 16 vCPUs (AMD EPYC)"}, {"method": "HSE06", "program": "our DFT code", "values": {"volume": 11.62, "a": 2.874, "c": 12.992}, "vCPU_hours": 1.7, "longest_run": "Our DFT code, HSE06 relaxation (8 atoms, 162 k-points, 5 steps): 2.3 min on 16 vCPUs (AMD EPYC)"}, {"method": "HSE06+D3", "program": "our DFT code", "values": {"volume": 11.13, "a": 2.831, "c": 12.823}, "vCPU_hours": 1.3, "longest_run": "Our DFT code, HSE06+D3 single point (8 atoms, 162 k-points, spin-polarised): 79 s on 16 vCPUs (AMD EPYC)"}, {"method": "HSEsol", "program": "our DFT code", "values": {"volume": 11.41, "a": 2.857, "c": 12.918}, "vCPU_hours": 1.4, "longest_run": "Our DFT code, HSEsol single point (8 atoms, 162 k-points, spin-polarised): 2.1 min on 16 vCPUs (AMD EPYC)"}, {"method": "PBE0", "program": "our DFT code", "values": {"volume": 11.59, "a": 2.869, "c": 13.012}, "vCPU_hours": 2.4, "longest_run": "Our DFT code, PBE0 single point (8 atoms, 162 k-points, spin-polarised): 3.0 min on 16 vCPUs (Intel Xeon)"}, {"method": "r²SCAN0", "program": "our DFT code", "values": {"volume": 11.5, "a": 2.859, "c": 13.004}, "vCPU_hours": 2.2, "longest_run": "Our DFT code, r²SCAN0 single point (8 atoms, 162 k-points, spin-polarised): 2.9 min on 16 vCPUs (AMD EPYC)"}, {"method": "r²SCANh", "program": "our DFT code", "values": {"volume": 11.7, "a": 2.877, "c": 13.06}, "vCPU_hours": 1.4, "longest_run": "Our DFT code, r²SCANh single point (8 atoms, 162 k-points, spin-polarised): 2.4 min on 16 vCPUs (Intel Xeon)"}]}, "without_a_value": [{"methods": ["PBE+U in our DFT code"], "why": "Our set-up doesn't run it: PBE+U's Hubbard U and elements' energies were fitted to oxides, and don't hold in an alloy."}, {"methods": ["AFQMC on the volume, on r²SCAN in our DFT code"], "why": "Our set-up doesn't run it: As it's set up here, AFQMC walks closed shells at one k-point, so it takes only an insulator without moments, and this crystal isn't one."}]}